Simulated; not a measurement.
{"formula": "C6H6N4O3Pb", "space_group": "P-1", "property": "point defect", "of": {"defect": "Cl on O's site", "site": ["O", "2i", 0.2069, 0.1053, 0.017]}, "method": {"name": "r²SCAN+rVV10 supercell at one k-point, searched from several starting structures in PBEsol, relaxed in VASP, given its energies by single points in our DFT code, corrected for its size, and set against HSE06's band edges", "program": "VASP 6.6.1 for the supercells' structures, with our DFT code for their energies, our DFT code for the band edges and the permittivity, and pydefect 0.10.1 for the correction", "known_error": "Twenty donors' levels were 0.15 eV from measured ones on average, but the seven deeper than 0.1 eV were 0.4 off and the worst 1.4; formation energies were 0.5 eV off for Schottky and Frenkel pairs, nearly all in halides, and a like calculation of neutral oxygen vacancies was 0.8 eV off. All those tests but the oxygen vacancies' had VASP's energies for the supercells, and not our DFT code's. The cells weren't relaxed again in our DFT code, which would usually change the energies only slightly."}, "notes": ["Only the nearest neighbours are listed, so longer bonds may be left out. In such a compound of Pb, HSE06's gap may be too wide as well as too narrow, and the levels' depths err with it. The edges' error also passes into the formation energies of charged states, and of those with a shallow or localised carrier.", "The remaining notes are on the crystal's structure and ground state.", "r²SCAN makes azides too stable beside N₂. So an azide can seem stable though the real one would release energy by giving off N₂.", "The gap in r²SCAN+rVV10 is typically 20 to 30% too narrow, by our tests."], "caution": "Some of these results are doubtful; see the notes after them.", "values": {"host_band_gap_eV": 3.6, "stable_charges": [1, 0], "further_charges_may_be_stable": true, "transition_levels": [{"charges": "+1/0", "above_valence_band_eV": null, "below_conduction_band_eV": null}], "formation_energy_with_fermi_level_at_valence_band_top_eV": {"+1": -0.51, "0": null}, "formation_energy_with_fermi_level_in_mid_gap_eV": 1.29, "growth_for_these_energies": {"chemical_potentials_from_elements_at_0_K_eV": {"Cl": -2.24, "O": -2.49}, "in_equilibrium_with": ["the phases into which the crystal would decompose, in its place", "elemental C", "solid C₃H₆N₆", "solid Pb₂O(CO₃) from the Materials Project", "solid NH₄CH₂O₂N from the Materials Project", "solid PbCO₃ from the Materials Project", "solid NH₄Cl from the Materials Project"]}}, "structure": {"cell": {"a": 6.864, "b": 7.92, "c": 8.559, "alpha": 87.19, "beta": 70.17, "gamma": 69.75}, "sites": [["Pb", "2i", 0.0627, 0.4114, 0.2236], ["C", "2i", 0.1636, 0.9075, 0.6363], ["C", "2i", 0.1626, 0.2216, 0.6051], ["C", "2i", 0.2291, 0.0339, 0.5339], ["C", "2i", 0.3257, 0.6893, 0.4183], ["C", "2i", 0.3478, 0.9822, 0.3655], ["C", "2i", 0.3972, 0.807, 0.3069], ["O", "2i", 0.0701, 0.2532, 0.7622], ["O", "2i", 0.1926, 0.343, 0.51], ["O", "2i", 0.2069, 0.1053, 0.017], ["N", "2i", 0.2088, 0.7389, 0.58], ["N", "2i", 0.21, 0.5351, 0.9174], ["N", "2i", 0.3157, 0.6284, 0.9093], ["N", "2i", 0.4226, 0.7165, 0.9025], ["H", "2i", 0.0662, 0.9442, 0.7672], ["H", "2i", 0.1612, 0.1453, 0.9207], ["H", "2i", 0.2842, 0.9754, -0.0049], ["H", "2i", 0.3615, 0.5504, 0.379], ["H", "2i", 0.4036, 0.0774, 0.283], ["H", "2i", 0.4917, 0.7609, 0.1775]], "relaxed_in": "r²SCAN+rVV10", "starting_structure": "a measured one from the Crystallography Open Database"}, "ground_state": {"method": "r²SCAN+rVV10", "program": "our DFT code", "energy_above_hull_meV_per_atom": 235, "magnetic_order": "none"}, "notes_on_the_results": {"notes": ["Charges from +1 to −1 were calculated, in a supercell of 120 atoms whose images lie 10.6 Å apart. There, at one mean-value k-point, away from Γ, VASP relaxed twelve defect structures with PBEsol, and then, with r²SCAN+rVV10, the best at each charge that the defect held. A relaxation stops, often at its first step in the second functional, once it is predicted to gain under 4 meV more in the first or 8 meV in the second, and that gain is counted. One that runs out of steps may have up to 50 meV left. The size correction (after Kumagai and Oba) uses a static permittivity of 6.1 to 11.1 by axis. Of three sites it is on the one that is lowest at a charge of +1, by 1.09 and 1.15 eV in PBEsol. Its other charges were started only there, and on another site its levels may differ.", "Aligned by the mean electrostatic potential, HSE06's valence-band top lies 0.43 eV below r²SCAN+rVV10's, and its conduction-band bottom 0.44 eV above r²SCAN+rVV10's, whose gap is 2.73 eV with the supercell's settings. These values leave out spin–orbit coupling, which hardly changes the ground state's gap. Unless it is said below, a deep level stays put while those edges move, so its depth changes by that edge's shift.", "The formation energies and levels are from single points in our DFT code with r²SCAN+rVV10, at the same k-point, on the structures that VASP relaxed: the perfect cell's and the defect's at a charge of +1. The elements' energies are our DFT code's too, as the chemical potentials are. The structures, the spins, the orbitals that decide which states count, the trapped electron's binding and the band masses are VASP's. So are r²SCAN's own gap and band edges above.", "The level (+1/0) isn't settled: at a charge of 0, the search for a trapped electron found only one that has at most a quarter of its orbital on any one atom, and whose depth this method can't give. Such a carrier can still be a small polaron that one atom shares with its neighbours. By r²SCAN or r²SCAN+rVV10, with the self-interaction taken out, most that we examined had over two thirds of their orbital on seven atoms. It isn't known whether the defect can turn negative.", "At a charge of +1, it has 2 H at 1.85 Å, where O had 2 H at 0.98 Å, and lies 0.3 Å off the site, and one H atom has moved 1.2 Å away from the defect's site.", "By these energies the crystal can't form from H₂, N₂ and O₂ at 1000 K and 1 bar (−0.71 eV for H, −1.03 eV for N and −1.10 eV for O), so, of the growths that its competing phases allow, the one that needs the least of those gases is taken, whether or not it is the best. These energies put the crystal 235 meV per atom above its competing phases of other formulas, so it is taken as level with them, which narrows the chemical potentials' range or fixes them.", "At a charge of −1 the extra electrons spread widely from each of the search's usual starting structures that settled in PBEsol, whose conduction band lies too low. So four distorted starting structures were relaxed again at a k-point where that band lies 0.06 eV higher. None gave a settled structure with those electrons localised in the gap. A DX centre isn't ruled out.", "These further numbers aren't settled. At a charge of 0 the search for a trapped electron found one that is bound by 1.30 eV, but only 20% of it lies on its leading atom. The distortion that traps the electron costs 0.67 eV, so that its light would peak at 1.63 eV.", "These numbers aren't settled, and are only for information. With the Fermi level at the valence-band top, the formation energy came out at 2.84 eV or less at a charge of 0. A bound isn't a run's energy, but that of the next charge with a weakly bound carrier added.", "With the Fermi level less than 0.51 eV above the valence-band top its energy is below zero, so it would form until it had pushed the Fermi level back. No growth is in equilibrium with so unstable a crystal. Its own atoms' chemical potentials are on average 0.24 eV higher than those that are used, and one element's may be many times that, which would shift the formation energies, but not the levels. The supercell's shape and volume were held, and the strain around this Cl reaches its images, so the formation energies may be too high or too low."]}, "run_times": {"this_property": ["Our DFT code, r²SCAN single point, 2 runs (40 atoms): 8 s (36 k-points) and 19 s (120 k-points) on 16 vCPUs (AMD EPYC).", "Our DFT code, r²SCAN single point with band energies, 4 runs (40 atoms): from 12 s (36 k-points, bands at 30 k-points) to 23 s (60 k-points, bands at 4 k-points) on 16 vCPUs (AMD EPYC), summing to 77 s.", "Our DFT code, HSE06 single point with band energies (40 atoms, 36 k-points, bands at 3 k-points): 2.5 min on 32 vCPUs (Intel Xeon).", "Our DFT code, r²SCAN DFPT Γ-point phonons, permittivity and Born charges with their ground state (40 atoms, 48 k-points, further k-points of its own for the field's response): 4.3 min on 16 vCPUs (Intel Xeon).", "pydefect, finite-size charge corrections, 21 runs: 2 to 8 s each on 4 vCPUs, summing to 67 s.", "Our DFT code, r²SCAN+rVV10 single point, 2 runs (120 atoms, 1 k-point): 22 s and 23 s (charged cell) on 4 vCPUs (Intel Xeon).", "Our DFT code, r²SCAN+rVV10 single point with band energies (40 atoms, 60 k-points, bands at 4 k-points): 62 s on 4 vCPUs (Intel Xeon).", "Its runs, timed or not, include those on the perfect crystal, and any on an element, but not those behind its hull of competing phases."]}}